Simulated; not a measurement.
{"formula": "La6SiP4", "space_group": "Cmcm", "property": "Bader charges", "method": {"name": "r²SCAN+rVV10, with Bader's analysis of the density", "program": "our DFT code", "known_error": "In our tests on over 100 crystals, our DFT code's and VASP's mean charges of an element differed by 0.01 e in the median, and by about 0.3 e at most, in perchlorates, where our DFT code's match a calculation with all the electrons."}, "notes": ["Sites are numbered by element in the order of the structure's list, and are given only where an element's atoms differ by 0.05 e or more.", "A Bader charge is not an oxidation state: in a salt it's usually smaller, and in an alloy it also counts how the atoms share the space.", "Our own script averages the atoms' charges, and gives any maximum of the density on a bond between two like atoms of a non-metal or metalloid to those atoms.", "Electrons between the atoms, as in an electride, count as an atom's unless the density has a maximum there."], "caution": "The crystal's structure or ground state is in some doubt; see the notes after the results.", "structure": {"cell": {"a": 4.266, "b": 13.978, "c": 21.474}, "sites": [["La", "4a", 0, 0, 0], ["La", "4c", 0, 0.1813, 0.25], ["La", "8f", 0, 0.2751, 0.5828], ["La", "8f", 0, 0.4528, 0.1644], ["Si", "4c", 0, 0.8374, 0.25], ["P", "8f", 0, 0.0896, 0.1273], ["P", "8f", 0, 0.3623, 0.0431]], "relaxed_in": "r²SCAN+rVV10", "starting_structure": "a calculated one from the Alexandria database"}, "values": {"mean_charges_e": {"La": 1.52, "Si": -1.97, "P": -1.79}, "charges_of_unlike_sites_e": {"La1": 1.65, "La2": 1.35, "La3": 1.63, "La4": 1.45}, "mean_basin_volumes_Å3": {"La": 24.9, "Si": 40.7, "P": 32.4}}, "ground_state": {"method": "r²SCAN+rVV10", "program": "our DFT code", "energy_above_hull_meV_per_atom": 3, "magnetic_order": "ferromagnetic", "kind_of_order_is_decided_in_this_method": false}, "notes_on_the_results": {"notes": ["The remaining notes are on the crystal's structure and ground state.", "The magnetic order is undecided, since a rougher run with opposed spins, which are slight within the atomic spheres, ended near or below parallel spins and wasn't followed up. DFT often gives a metal weak moments that the real one lacks, so this one's may not be real."]}, "run_times": {"this_property": ["Our DFT code, r²SCAN+rVV10 single point with Bader charges (22 atoms, 160 k-points, spin-polarised): 2.1 min on 16 vCPUs (AMD EPYC)."]}}